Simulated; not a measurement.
{"formula": "MgHf2Rh4Zn", "space_group": "R-3m", "property": "surface energy and work function", "of": {"face": "(0 0 0 1)", "terminations": ["Mg, with Rh at 0.91 Å beneath it as cut", "Rh, with Hf at 0.94 Å beneath it as cut"]}, "method": {"name": "r²SCAN on a slab", "program": "dft", "known_error": "In our r²SCAN tests, work functions were 0.2 eV too low on average and up to 0.7 (37 faces of 16 crystals), and five elements' mean surface energies within 21% of measurement; compounds' are untested."}, "notes": ["The surface stress is rough: in our test on one face of a metal, it went from 0.8 to 1.9 N/m with the mesh and the thickness.", "The cut breaks 23.5 Mg–Rh (2.72 Å), 17.6 Mg–Hf (3.16 Å), 17.6 Rh–Rh (3.15 Å) and 11.7 Hf–Rh (2.76 Å) bonds per nm², for the two new faces together.", "The slab's two sides differ, so its energy and stress are their means, and any pair of numbers is in the order of the terminations.", "The slab is bare and stoichiometric. A learned potential (PET-OMat) chose its cut and starting positions, from which r²SCAN relaxed it, with its middle held. A reconstruction may have been missed, and no other thickness was tried.", "The values leave out spin–orbit coupling."], "structure": {"cell": {"a": 4.437, "c": 21.763}, "sites": [["Mg", "3a", 0, 0, 0], ["Hf", "6c", 0, 0, 0.2483], ["Rh", "6c", 0, 0, 0.1252], ["Rh", "6c", 0, 0, 0.3753], ["Zn", "3b", 0, 0, 0.5]], "relaxed_in": "r²SCAN", "starting_structure": "a calculated one from the Alexandria database", "slab": {"atoms": 16, "thickness_A": 14.5, "surface_cell": {"a": 4.44, "b": 4.44, "gamma": 120.0}}}, "values": {"mean_surface_energy_J_per_m2": 2.24, "work_function_eV": [3.6, 4.28], "mean_tensile_surface_stress_averaged_over_directions_N_per_m": 1.9, "outer_atoms_move_out_from_slab_middle_A": [{"Mg": 0.08}, {"Rh": -0.2}]}, "ground_state": {"method": "r²SCAN", "program": "dft", "energy_above_hull_meV_per_atom": 3, "magnetic_order": "none"}, "notes_on_the_results": {"notes": ["Another cut of this face gives 2.29 J/m²."]}, "run_times": {"this_property": ["The learned potential PET-OMat, first guess at the structure, which DFT may not use (8 atoms): 11 s on 4 vCPUs (AMD EPYC).", "The learned potential PET-OMat, screening and relaxations of candidate slabs, 3 runs (at most 112 atoms): from 21 s (1 face) to 2.6 min (15 faces) on 16 vCPUs (AMD EPYC), summing to 3.7 min.", "r²SCAN relaxation in a fixed cell, 5 runs (cell with vacuum): from 18 s (16 atoms, 81 k-points, 4 steps) to 2.2 min (48 atoms, 25 k-points, 4 steps) on 16 vCPUs, summing to 5.2 min.", "r²SCAN single point, 9 runs: from 24 s (16 atoms, 169 k-points, cell with vacuum) to 2.1 min (16 atoms, 936 k-points) on 16 vCPUs, summing to 9.4 min.", "r²SCAN single point (8 atoms, 1,521 k-points): 78 s on 4 vCPUs (Intel Xeon).", "Together these used 5.0 vCPU-hours.", "These runs were for 5 cuts of its faces together."]}}